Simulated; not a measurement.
{"material": "amorphous SiO₂/largely crystalline HfO₂ with an oxide layer of 75% Ga and 25% C", "family": "dipole layers between amorphous silica and largely crystalline hafnia", "design": {"dopant": "C", "codopant": "Ga", "share": 75}, "added_cations_1e14_per_cm2": {"C": 1.81, "Ga": 5.44}, "method": "Learned potentials made this structure. NEP89 quenched the two films, and PET-MAD relaxed them, and then, with every mass set to 25 u, melted the middle of the stack at 5000 K, held it at 3200 K for 4.5 ps, cooled it to 1400 K in 9 ps and then to 100 K, and relaxed it. r²SCAN at 500 eV (PAW, Γ point, dipole correction) then relaxed it for up to 12 steps, towards 0.12 eV/Å. Atoms tagged 0 stayed where the potentials put them, and those tagged 2 moved as one body. The undoped stacks' and crystalline oxides' values were calculated beforehand in the DFT code, with the same PAW files. A threshold shift is the vacuum step of a blank, which is the same stack with a layer of HfO₂, less this stack's. In trials with C alone, no chain of bonds joined the silica to the hafnia in 12 of 16 cells. The shift of such a cell is that of two separate faces with the oxide between them, and not of a bonded gate stack. About half of the carbon was free CO₂.", "check_against_measurements": "This method missed its check: for six elements, differences between mean shifts were 0.32 V off, where 0.25 was allowed and predicting no change gives 0.44. That supports a large change's direction, and not its size. The other quantities are unchecked. No measured shift was compared for C. No measured shift was compared for Ga.", "limits": "There is no silicon channel, gate metal or fixed charge, and the layer was put at the interface by hand. The potentials have no explicit long-range electrostatics. PET-MAD's energies favour large dipoles more than r²SCAN's do, so it probably exaggerates differences between layers. The slab's free faces can set its gap. The melt's height is fixed by an assumed volume for each oxide, which the added thickness mostly repeats.", "note": "This is one small glass. Its step scatters from glass to glass by 0.6 to 1.2 V, depending on the layer, so only the mean of many is a prediction. A state's shares are as the DFT code divides it among the atoms, and another division would give other shares.", "zero_of_the_shifts": "The blank only adds HfO₂ to HfO₂, which should shift nothing, yet its vacuum step lies 0.26 ± 0.05 V from that of the stack with no layer, for an unknown cause. So the zero of these shifts is unsure by about that much, and those from the blank were mostly more negative than the measured ones.", "threshold_shift_of_all_cells_V": {"mean": 0.051, "standard_error": 0.082, "cells": 126, "mean_from_the_stack_with_no_layer": 0.314}, "r2SCAN": {"vacuum_step_hafnia_less_silica_eV": -0.511, "slab_gap_eV": 3.265, "highest_filled_state_shares": {"Si": 0.0, "O": 0.96, "Hf": 0.04, "Ga": 0.0, "C": 0.0}, "lowest_empty_state_shares": {"Si": 0.48, "O": 0.51, "Hf": 0.0, "Ga": 0.01, "C": 0.0}, "threshold_shift_V": -1.032, "largest_force_left_eV_per_angstrom": 0.11, "dopants": {"C": {"effective_coordination_number": 2.5, "oxygen_bond_angstrom": 1.221, "share_of_its_oxygens_on_Si": 0.0, "share_of_its_oxygens_on_Hf": 0.4}, "Ga": {"effective_coordination_number": 4.09, "oxygen_bond_angstrom": 1.873, "share_of_its_oxygens_on_Si": 0.23, "share_of_its_oxygens_on_Hf": 0.73}}, "Si_O_Si_bridges": 44, "oxygens_on_one_Si": 7, "O_O_bonds": 0}, "structure_from_the_learned_potentials": {"cell_angstrom": [10.5, 10.5, 29.0], "elements": "Si O Si Si Si O O O O Si O O Si O O O O O Si O O Si O O Si Si O Si O Si O O O O Si O O Si O Si O O O Si Si O Si Si Si O Si O O O Si O O O O O O O O Si O O O O O Si O O Hf O Hf O O O O O O Hf O O O Hf Hf O Hf O O Hf Hf Hf O O Hf O Hf O O Hf Hf Hf O Hf O O O Hf O O Hf Hf Hf O O O O O O Hf O O Hf O O O O O O O O O O Hf O O Hf Hf O O O O Ga Ga O C O O O Ga Ga C O Ga O O Ga O O O O O O", "tags": "000010011100010000011100110110011101101110000110110000111001101111001000221212122212212122222111211121122122221122122121122111222221111112111111111111111111111111111", "positions_angstrom": [[8.664, 9.329, 6.23], [10.185, 8.838, 6.169], [7.684, 6.596, 6.083], [7.259, 2.282, 8.509], [7.649, 9.729, 12.931], [2.057, 10.131, 6.151], [5.978, 1.662, 7.716], [2.437, 5.898, 11.365], [4.456, 7.595, 11.88], [2.804, 2.403, 9.06], [9.453, 3.037, 5.237], [3.985, 9.291, 7.627], [4.941, 5.082, 6.257], [9.951, 10.349, 9.546], [10.035, 4.465, 7.486], [1.264, 8.725, 8.215], [8.048, 9.364, 7.75], [1.68, 3.224, 8.283], [7.469, 8.053, 8.55], [3.473, 10.008, 12.467], [3.518, 7.364, 9.459], [1.87, 10.118, 12.444], [6.226, 5.941, 5.74], [8.746, 0.332, 5.62], [5.239, 4.388, 9.197], [3.824, 6.519, 10.832], [8.416, 2.32, 7.394], [9.028, 0.867, 10.568], [4.169, 3.183, 9.268], [5.539, 1.998, 6.17], [4.389, 0.881, 5.899], [10.344, 6.438, 11.862], [1.53, 9.449, 10.894], [7.771, 1.352, 9.711], [3.386, 0.126, 6.941], [2.184, 2.055, 10.5], [0.463, 4.951, 9.883], [2.026, 5.938, 6.104], [8.529, 0.17, 11.894], [4.719, 9.211, 11.765], [6.728, 3.714, 9.117], [6.88, 1.986, 5.247], [7.811, 8.13, 5.482], [4.512, 8.522, 8.928], [0.859, 4.606, 8.4], [10.048, 2.08, 10.87], [0.993, 2.348, 11.562], [1.22, 8.806, 6.594], [0.896, 5.351, 11.396], [4.939, 5.381, 10.448], [9.922, 4.499, 5.857], [8.8, 5.603, 5.461], [1.813, 5.718, 7.705], [5.887, 7.891, 8.409], [0.905, 8.777, 15.098], [0.981, 3.859, 12.162], [6.091, 9.68, 12.422], [4.932, 5.23, 7.86], [3.539, 5.602, 5.638], [1.119, 9.269, 13.554], [1.291, 1.13, 12.604], [0.9, 5.006, 5.34], [4.73, 9.56, 10.164], [0.753, 9.479, 9.534], [8.074, 7.898, 10.046], [0.647, 7.179, 15.055], [4.967, 3.49, 5.946], [1.839, 7.519, 5.851], [4.433, 2.307, 14.803], [8.409, 1.913, 5.823], [7.998, 6.759, 7.698], [3.024, 1.074, 8.184], [6.266, 5.282, 22.238], [7.378, 3.532, 21.947], [2.45, 1.642, 18.486], [10.099, 0.03, 21.75], [0.508, 5.392, 20.038], [7.709, 1.783, 23.761], [8.929, 0.64, 18.338], [4.9, 1.78, 23.713], [10.098, 3.525, 21.745], [3.602, 0.03, 23.336], [0.474, 4.751, 17.316], [2.13, 0.029, 21.944], [7.38, 0.034, 21.948], [8.612, 0.217, 16.074], [1.015, 1.779, 22.226], [7.686, 5.654, 12.485], [1.016, 8.78, 22.229], [2.458, 8.781, 23.759], [2.457, 1.782, 23.752], [8.854, 3.53, 23.334], [1.016, 5.278, 22.228], [7.314, 10.009, 19.201], [8.92, 8.984, 19.782], [7.29, 9.288, 17.308], [6.267, 8.784, 22.236], [3.303, 5.368, 16.611], [10.17, 7.222, 19.622], [5.821, 5.261, 20.194], [4.85, 0.032, 21.753], [7.081, 2.706, 18.373], [0.401, 3.119, 15.836], [8.854, 0.032, 23.336], [7.711, 5.281, 23.763], [10.014, 6.296, 16.333], [10.152, 1.781, 23.706], [4.901, 5.281, 23.712], [2.128, 7.03, 21.945], [6.264, 1.783, 22.237], [9.685, 1.723, 15.402], [2.275, 2.639, 15.109], [3.603, 7.029, 23.337], [3.6, 3.53, 23.336], [10.416, 10.452, 19.582], [10.097, 7.029, 21.746], [4.9, 8.779, 23.709], [1.074, 7.17, 17.951], [2.457, 5.28, 23.758], [10.063, 9.375, 15.846], [8.923, 6.87, 18.067], [8.856, 7.03, 23.337], [7.71, 8.786, 23.763], [0.617, 2.296, 17.615], [0.099, 3.587, 19.233], [1.529, 10.329, 18.357], [4.849, 7.03, 21.753], [10.152, 5.278, 23.702], [4.849, 3.53, 21.754], [2.129, 3.532, 21.941], [10.152, 8.775, 23.705], [9.698, 4.64, 15.083], [0.886, 8.715, 20.146], [6.71, 1.418, 19.792], [6.182, 8.662, 20.094], [4.904, 7.119, 19.579], [8.705, 3.691, 18.749], [7.378, 7.033, 21.953], [4.218, 3.914, 19.818], [7.811, 4.955, 14.252], [7.364, 3.076, 13.882], [3.732, 8.37, 18.65], [0.794, 1.773, 20.081], [8.08, 6.628, 15.631], [8.566, 7.026, 11.668], [7.376, 7.445, 17.124], [5.075, 2.835, 11.958], [4.755, 3.764, 12.569], [2.225, 9.11, 15.956], [4.428, 4.689, 13.188], [6.214, 4.53, 15.631], [2.26, 8.698, 17.721], [5.057, 5.196, 16.858], [3.405, 2.227, 15.558], [2.302, 3.693, 18.87], [6.243, 2.649, 15.194], [5.85, 6.658, 17.736], [8.357, 8.314, 12.928], [2.184, 5.521, 18.03], [3.51, 1.727, 16.731], [5.372, 3.738, 18.12], [3.907, 1.912, 19.702], [7.017, 1.742, 16.623], [3.363, 5.779, 19.494], [7.628, 10.378, 14.413]]}, "structure_after_r2SCAN": {"cell_angstrom": [10.5, 10.5, 29.0], "elements": "Si O Si Si Si O O O O Si O O Si O O O O O Si O O Si O O Si Si O Si O Si O O O O Si O O Si O Si O O O Si Si O Si Si Si O Si O O O Si O O O O O O O O Si O O O O O Si O O Hf O Hf O O O O O O Hf O O O Hf Hf O Hf O O Hf Hf Hf O O Hf O Hf O O Hf Hf Hf O Hf O O O Hf O O Hf Hf Hf O O O O O O Hf O O Hf O O O O O O O O O O Hf O O Hf Hf O O O O Ga Ga O C O O O Ga Ga C O Ga O O Ga O O O O O O", "tags": "000010011100010000011100110110011101101110000110110000111001101111001000221212122212212122222111211121122122221122122121122111222221111112111111111111111111111111111", "positions_angstrom": [[8.664, 9.329, 6.23], [10.185, 8.838, 6.169], [7.684, 6.596, 6.083], [7.259, 2.282, 8.509], [7.702, 9.62, 12.846], [2.057, 10.131, 6.151], [5.978, 1.662, 7.716], [2.528, 5.826, 11.373], [4.483, 7.613, 11.874], [2.808, 2.404, 9.056], [9.453, 3.037, 5.237], [3.985, 9.291, 7.627], [4.941, 5.082, 6.257], [9.982, 10.392, 9.477], [10.035, 4.465, 7.486], [1.264, 8.725, 8.215], [8.048, 9.364, 7.75], [1.68, 3.224, 8.283], [7.469, 8.053, 8.55], [3.543, 10.07, 12.43], [3.53, 7.358, 9.468], [1.939, 10.092, 12.383], [6.226, 5.941, 5.74], [8.746, 0.332, 5.62], [5.251, 4.392, 9.196], [3.875, 6.514, 10.836], [8.416, 2.32, 7.394], [9.042, 0.846, 10.536], [4.158, 3.206, 9.262], [5.539, 1.998, 6.17], [4.389, 0.881, 5.899], [10.458, 6.474, 11.827], [1.59, 9.496, 10.828], [7.77, 1.356, 9.715], [3.386, 0.126, 6.941], [2.188, 2.013, 10.483], [0.502, 4.942, 9.89], [2.026, 5.938, 6.104], [8.61, -0.029, 11.773], [4.759, 9.227, 11.744], [6.735, 3.718, 9.093], [6.88, 1.986, 5.247], [7.811, 8.13, 5.482], [4.512, 8.522, 8.928], [0.859, 4.606, 8.4], [10.046, 2.058, 10.881], [1.003, 2.308, 11.544], [1.22, 8.806, 6.594], [0.971, 5.335, 11.398], [5.003, 5.395, 10.447], [9.922, 4.499, 5.857], [8.8, 5.603, 5.461], [1.813, 5.718, 7.705], [5.887, 7.891, 8.409], [1.295, 8.261, 14.804], [1.031, 3.822, 12.133], [6.135, 9.685, 12.393], [4.932, 5.23, 7.86], [3.539, 5.602, 5.638], [1.267, 9.071, 13.384], [1.297, 1.081, 12.59], [0.9, 5.006, 5.34], [4.755, 9.566, 10.146], [0.76, 9.496, 9.511], [8.087, 7.865, 10.038], [1.114, 6.664, 14.602], [4.967, 3.49, 5.946], [1.839, 7.519, 5.851], [5.091, 1.692, 14.424], [8.409, 1.913, 5.823], [7.998, 6.759, 7.698], [3.024, 1.074, 8.184], [6.901, 4.647, 21.82], [8.012, 2.897, 21.53], [3.074, 1.018, 18.059], [10.734, -0.605, 21.332], [1.14, 4.771, 19.619], [8.343, 1.148, 23.344], [9.554, 0.023, 17.964], [5.534, 1.144, 23.296], [10.733, 2.89, 21.328], [4.236, -0.606, 22.919], [1.096, 4.136, 16.882], [2.764, -0.606, 21.527], [8.014, -0.601, 21.531], [9.141, -0.303, 15.893], [1.649, 1.144, 21.809], [7.954, 5.347, 12.275], [1.651, 8.144, 21.812], [3.092, 8.145, 23.342], [3.092, 1.147, 23.335], [9.489, 2.894, 22.917], [1.651, 4.643, 21.81], [7.914, 9.434, 18.89], [9.533, 8.377, 19.394], [7.825, 8.706, 17.002], [6.902, 8.148, 21.818], [3.911, 4.829, 16.193], [10.775, 6.592, 19.216], [6.46, 4.598, 19.758], [5.485, -0.603, 21.336], [7.621, 2.262, 18.09], [1.001, 2.496, 15.433], [9.488, -0.603, 22.919], [8.345, 4.645, 23.346], [10.581, 5.689, 15.932], [10.786, 1.145, 23.289], [5.535, 4.646, 23.295], [2.763, 6.394, 21.528], [6.898, 1.148, 21.82], [10.248, 1.094, 15.082], [2.926, 2.042, 14.748], [4.237, 6.393, 22.92], [4.234, 2.894, 22.919], [11.054, 9.816, 19.185], [10.732, 6.393, 21.328], [5.535, 8.144, 23.292], [1.662, 6.553, 17.524], [3.092, 4.644, 23.341], [10.464, 8.717, 15.658], [9.511, 6.259, 17.673], [9.491, 6.395, 22.92], [8.345, 8.151, 23.346], [1.237, 1.676, 17.196], [0.721, 2.964, 18.826], [2.165, 9.7, 17.969], [5.484, 6.395, 21.336], [10.787, 4.642, 23.285], [5.484, 2.895, 21.337], [2.764, 2.896, 21.524], [10.787, 8.14, 23.288], [10.226, 4.019, 14.74], [1.505, 8.07, 19.729], [7.348, 0.882, 19.457], [6.796, 8.028, 19.682], [5.522, 6.486, 19.139], [9.335, 3.124, 18.358], [8.013, 6.398, 21.536], [4.768, 3.3, 19.442], [8.321, 4.377, 13.906], [7.941, 2.524, 13.382], [4.357, 7.732, 18.189], [1.418, 1.144, 19.664], [8.643, 6.038, 15.256], [8.629, 6.903, 11.626], [7.966, 6.868, 16.752], [5.253, 2.663, 11.739], [5.018, 3.524, 12.48], [2.679, 8.556, 15.559], [4.773, 4.397, 13.205], [6.858, 3.806, 15.276], [2.862, 8.069, 17.302], [5.654, 4.548, 16.41], [4.062, 1.591, 15.168], [2.904, 3.071, 18.445], [6.984, 1.808, 14.728], [6.46, 6.008, 17.324], [8.292, 8.156, 12.902], [2.79, 4.91, 17.612], [4.147, 1.04, 16.32], [5.857, 3.141, 17.719], [4.499, 1.295, 19.309], [7.661, 1.257, 16.408], [3.955, 5.173, 19.102], [7.769, 10.326, 14.317]]}, "run_times": ["melt and quench of 2 cells with the learned potential PET-MAD, 64 runs (165 atoms): 2,053 to 5,381 s each on 4 vCPUs (AMD EPYC, Intel Xeon).", "r²SCAN relaxation, 126 runs (165 atoms): 139 to 1,157 s each on 16 vCPUs (AMD EPYC, Intel Xeon).", "HSE06 single point, 4 runs (165 atoms): 400 to 751 s each on 16 vCPUs (AMD EPYC, Intel Xeon)."]}